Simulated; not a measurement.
{"formula": "SrLaAuTe3", "space_group": "Pnma", "property": "band gap", "method": {"name": "HSE06, without phonons or spin–orbit coupling, but for the values that name the coupling", "program": "dft", "known_error": "In our tests on 150 semiconductors to which it gave 1 to 4 eV, HSE06 missed the measured gap by 0.3 eV on average, and was up to about 1 eV too narrow in ionic ones."}, "notes": ["The change that spin–orbit coupling makes to the gap is from HSE06 made self-consistent with it.", "HSE06's band edges weren't searched for again with the coupling, so its gap with that may really be narrower.", "In our tests on 16 gaps under 4 eV, HSE06 with the coupling was 0.2 eV narrower than measured on average, and it can be 1 eV narrower in an ionic crystal."], "caution": "The crystal's structure or ground state is in some doubt; see the notes after the results.", "values": {"band_gap_eV": 1.41, "gap_type": "direct", "valence_top_at": "Γ", "conduction_bottom_at": "Γ", "least_direct_gap_eV": 1.41, "band_gap_with_spin_orbit_eV": 1.2, "least_direct_gap_with_spin_orbit_eV": 1.2}, "structure": {"cell": {"a": 11.733, "b": 4.452, "c": 14.773}, "sites": [["Sr", "4c", 0.2255, 0.25, 0.0085], ["La", "4c", 0.4796, 0.25, 0.245], ["Au", "4c", 0.2572, 0.25, 0.7206], ["Te", "4c", 0.084, 0.25, 0.5965], ["Te", "4c", 0.2326, 0.25, 0.339], ["Te", "4c", 0.4504, 0.25, 0.6071]], "relaxed_in": "r²SCAN+rVV10", "starting_structure": "a calculated one from the Open Quantum Materials Database"}, "ground_state": {"method": "r²SCAN+rVV10", "program": "dft", "energy_above_hull_meV_per_atom": 44, "band_gap_eV": 1.14, "band_gap_with_spin_orbit_eV": 0.98, "magnetic_order": "none"}, "notes_on_the_results": {"notes": ["The remaining notes are on the crystal's structure and ground state.", "The ground state's band edges weren't searched for again with spin–orbit coupling, so its gap with that may be too wide."]}, "run_times": {"this_property": ["HSE06 single point with band energies (24 atoms, 12 k-points, bands at 3 k-points): 41 s on 32 vCPUs (Intel Xeon).", "HSE06 single point with band energies (24 atoms, 6 k-points, bands at 1 k-point): 25 s on 16 vCPUs (AMD EPYC).", "HSE06+SOC single point with band energies (24 atoms, 6 k-points, bands at 1 k-point): 2.3 min on 32 vCPUs (AMD EPYC).", "Together these used 1.7 vCPU-hours."]}}